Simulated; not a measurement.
{"formula": "K2CuPdF6", "space_group": "I4/mmm", "property": "relaxed structure and formation energy", "method": {"name": "r²SCAN", "program": "dft", "known_error": "On oxides and halides in our tests, it missed measured formation enthalpies by 0.07 eV per atom and volumes by 1% on average. Its competing phases and elements may have used any of our builds. Put on one zero, their energies agreed within 0.13 meV per atom in nine of ten, but about one magnetic run in fifty ended in another state."}, "notes": ["The hull is built from a list of measured and predicted phases of these elements, in the same method. Most of those were relaxed by a learned potential and then loosely by DFT, which in a few left the potential's cell as it was.", "In our tests the cohesive energies of 22 transition metals missed by 0.4 eV per atom on average, and a compound carries its elements' errors in proportion.", "A label such as F1 counts that element's sites, in the structure's order.", "The formation energy is relative to bcc K, fcc Cu, fcc Pd (ferromagnetic in r²SCAN, unlike the real metal; the moments lower that metal by about 10 meV per Pd atom) and F₂ molecules.", "Our list of phases has no other structure of this formula, so none was compared.", "Its gap is called direct or indirect in the zone of the magnetic cell, which is twice as large as the crystal's primitive cell and folds its bands.", "r²SCAN can choose the wrong magnetic order, or give one to a crystal that really has none."], "caution": "Some of these results are doubtful; see the notes after them.", "structure": {"cell": {"a": 5.753, "c": 8.621}, "sites": [["K", "4d", 0, 0.5, 0.25], ["Cu", "2a", 0, 0, 0], ["Pd", "2b", 0, 0, 0.5], ["F", "4e", 0, 0, 0.2532], ["F", "8h", 0.2356, 0.2356, 0]], "relaxed_in": "r²SCAN", "before_relaxation": {"source": "a calculated one, made by putting other elements into a structure from the Materials Project or the Crystallography Open Database and relaxing it with the learned potential PET-OMat", "space_group": "I4/mmm", "cell": {"a": 5.902, "c": 8.499}, "sites": [["K", "4d", 0, 0.5, 0.25], ["Cu", "2a", 0, 0, 0], ["Pd", "2b", 0, 0, 0.5], ["F", "4e", 0, 0, 0.2326], ["F", "8h", 0.2503, 0.2503, 0]]}}, "values": {"formation_energy_eV_per_atom": -2.248, "energy_above_hull_meV_per_atom": 7, "cohesive_energy_eV_per_atom": 3.74, "band_gap_eV": 0.91, "gap_is_direct": false, "least_direct_gap_eV": 1.02, "density_g_per_cm3": 4.21, "volume_Å3_per_atom": 14.27, "magnetic_order": "antiferromagnetic", "kind_of_order_is_decided_in_this_method": true, "net_moment_μB_per_formula_unit": 0.0, "dimensions_of_bonding": 3, "is_polar": false, "nearest_neighbours_Å": {"Cu–F": 1.92, "Pd–F": 2.13, "K–F": 2.88}, "neighbours": {"K": "12 F (4 at 2.88 and 8 at 2.97 Å) [KF₁₂ cuboctahedron]", "Cu": "6 F (4 at 1.92 and 2 at 2.18 Å) [CuF₆ octahedron, uneven bonds]", "Pd": "6 F (2 at 2.13 and 4 at 2.15 Å) [PdF₆ octahedron]", "F1": "1 Pd at 2.13 Å, 1 Cu at 2.18 Å (Pd–F–Cu 180°) and 4 K at 2.88 Å", "F2": "1 Cu at 1.92 Å, 1 Pd at 2.15 Å (Cu–F–Pd 180°) and 4 K at 2.97 Å"}, "shortest_distances_of_other_pairs_Å": {"K–Cu": 3.59, "K–Pd": 3.59}, "lowest_mixture_of_other_formulas": [{"formula": "KCuF3", "space_group": "I4/mcm", "share_of_atoms": 0.5, "formation_energy_eV_per_atom": -2.39, "structure_is_from": "the Materials Project"}, {"formula": "KPdF3", "space_group": "Pm-3m", "share_of_atoms": 0.5, "formation_energy_eV_per_atom": -2.121, "structure_is_from": "the Materials Project"}], "energy_above_that_mixture_meV_per_atom": 7}, "notes_on_the_results": {"notes": ["DFT reaches this structure both by itself and after a learned potential has taken the relaxation's first steps. No distortion of lower symmetry was looked for, except any that an order of spins or orbitals brings, so the crystal may be unstable against one.", "Through its 6 F, Cu shares corners with 6 Pd. Through its 6 F, Pd shares corners with 6 Cu. That count leaves out K.", "Against the structure on which the magnetic orders were first compared, the lowest one's relaxation strains the crystal by up to 3.1% and shifts atoms by up to 0.08 Å.", "The starting and relaxed structures are both distorted forms of one more symmetric crystal, but about different axes of it. So the two cells' axes are turned against each other, and their lengths and sites can't be compared one by one. The given structure, and any values by direction, are those of one domain of that distortion. A mixture of domains, or warmth, could average the distortion out.", "Without a U, the gap in r²SCAN of a compound with moments on an open d shell can be several times too narrow."]}, "run_times": {"relaxation_and_ground_state": ["r²SCAN single point (10 atoms, 75 k-points, spin-polarised): 14 s on 4 vCPUs (Intel Xeon).", "r²SCAN relaxation, 6 runs (spin-polarised): from 17 s (20 atoms, 72 k-points, 7 steps) to 48 s (20 atoms, 300 k-points, 2 steps) on 16 vCPUs, summing to 2.6 min.", "r²SCAN single point, 11 runs: from 9 s (10 atoms, 5×5×5 k-mesh, light settings) to 35 s (10 atoms, 600 k-points, spin-polarised) on 4 vCPUs (Intel Xeon), summing to 3.8 min.", "r²SCAN single point (20 atoms, 64 k-points, spin-polarised, light settings): 16 s on 16 vCPUs (Intel Xeon).", "r²SCAN relaxation (10 atoms, 5×5×5 k-mesh, spin-polarised, 6 steps): 35 s on 16 vCPUs (Intel Xeon).", "r²SCAN single point with band energies, 3 runs (20 atoms, 300 k-points, spin-polarised): from 15 s (bands at 39 k-points) to 64 s (bands at 101 k-points) on 16 vCPUs, summing to 1.9 min.", "Together these used 1.7 vCPU-hours."]}}